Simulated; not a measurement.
{"film": "amorphous In–Ga oxide (In:Ga = 2:1)", "defect": "one added H", "method": "Plane-wave PAW DFT in VASP 6.6.1, with the potentials In_d, Ga_d_GW, Zn, O and H, at 450 eV, in a periodic amorphous cell of about 72 metal atoms, made self-consistent at the one k-point (¼, ¼, ¼). Each run begins with a rough one in PBEsol, which in a charged cell gives a BRMIX warning, as it starts from neutral atoms. Every run is a single point at a structure that r²SCAN relaxed in our DFT code, in a cell that a learned potential had quenched. A defect's structure is a minimum from a search about one site. It needn't be the lowest there, nor its charge the stable one. The cell has one defect for about 100 O, and a uniform background cancels any charge. Its O are matched to the perfect film's by the least movement, which also names any vacant site, and a distance from the defect is from the nearest of that site and its H. r²SCAN and LAK are meta-GGAs, and HSE06 is a screened hybrid. A shift is a core electron's binding energy, as XPS sees it, less its element's mean in the perfect cell. An initial-state shift has no hole, and is that of the depth of r²SCAN's 1s level, for the metals too. A shift with the hole comes from the cost in total energy of taking an electron from one atom's O 1s, In 3d, Ga 2p or Zn 2p shell and out of the cell, while the valence electrons relax, without spin, and the atoms and the other core electrons are held. That cost less the 1s level's depth is set against its mean over eight O, or two atoms of that metal, drawn at random from the perfect cell, and the difference is added to the initial-state shift. A defect's cell is aligned with the perfect one on the levels of the half of the atoms that lie furthest from the defect. The atoms described are any hydroxyl's O, the nearest metal to any H on metal and, where electrons are trapped, the nearby metal or pair of metals whose spheres gain most s electrons in r²SCAN. Beside an H, those must also match the metals that hold the electrons in our DFT code. If that leaves no O or no metal, the most changed one is added, which is that within 4 Å whose 1s level the defect moves most, up or down. In, Ga and Zn count as bonded to O within 2.65, 2.35 and 2.5 Å, and to H within 2.45, 2.2 and 2.25, and H to O within 1.3.", "film's_making": "The film is modelled by 8 cubic, periodic and stoichiometric cells of 180 atoms, with no surface and no hydrogen of their own. A learned potential cooled each from a melt, at 10 K/ps from 1,900 to 700 K, at no pressure. r²SCAN relaxed the cells to zero pressure, though a cube keeps a shear stress of about 1 GPa, and aged them: it put a vacancy (neutral, and +2) or a proton at each O, or a hydride beside each metal atom, relaxed, undid that and relaxed again, and kept any form that was over 0.04 eV lower with no O–O or metal–metal bond. A wider search can still find lower ones. A sputtered or ALD film isn't made so, and its structure may differ.", "known_errors": "An initial-state shift can have the wrong sign beside a defect: in our first 450 or so defects, r²SCAN's hole added 0.4 to 1.0 eV at a hydroxyl, and took 0.3 to 1.0 eV from a metal with trapped electrons, 0.2 ± 0.1 from a hydride's metal and 0.1 ± 0.2 from an O beside a vacancy. Beside a charged defect that was alone, with no free carriers, the shifts would be roughly 0.2 eV higher for each positive charge and lower for each negative one, which can be 100% of them, and that isn't added. The few drawn atoms leave the zero of the shifts with a hole unsure by about 0.04 eV, or 8% of a shift of 0.5 eV. In five defects' cells, a cutoff of 600 eV or four k-points moved r²SCAN's shifts by at most 0.01 eV, or 2% of their mean size. Between gases, such shifts were within about 5% of those of PySCF with all electrons, though each metal had only two or three gases. No larger cell was tried, and no second code has repeated a film.", "lab_check": "Against hydroxyls' measured O 1s shifts in eight crystalline hydroxides and oxyhydroxides, r²SCAN's were 14% (0.16 eV) off on average, mostly too small, which passes our bar of 25%. LAK's and HSE06's were 12% off. In amorphous InGaZnO₄, ZnGa₂O₄ and ZnAl₂O₄, seven separations of O 1s from a metal's line, less the same in that metal's own oxide, were 92% (0.23 eV) off in r²SCAN, which misses that bar, though the sources themselves scatter by 0.1 to 0.3 eV. The shifts of metal–metal bonds in GaSe and InSe had the right sign and were 33% too small, but are too few for a test. No shift at a vacancy or a hydride was checked.", "series": "XPS shifts: added H atoms in amorphous In–Ga oxide (In:Ga = 2:1)", "cell": {"name": "cell 6, site 78", "atoms_with_no_defect": "In48 Ga24 O108", "side_Å": 13.28, "film's_density_g/cm³": 6.44}, "charge": "−1", "hydrogen_is": "H on metal", "atoms_within_4_Å_of_the_defect_or_described_below,_by_their_numbers_in_this_cell,_xyz_in_Å": "H 180: 0.00 0.00 0.00; Ga 57: 0.12 -0.64 1.39; In 24: -1.79 0.25 -1.72; O 134: -2.50 -0.71 0.01; O 151: 2.51 0.62 -0.47; Ga 59: 2.24 -1.34 -0.43; O 131: -0.13 1.46 -2.21; O 113: 0.51 2.54 0.79; O 104: 1.85 -1.42 1.39; O 94: 0.91 -2.09 -1.47; O 76: -0.16 0.60 2.78; O 178: -0.86 -2.09 1.95; O 78: -2.23 1.96 -0.46; Ga 61: 2.28 1.96 0.78; In 15: -0.40 3.20 -1.08; In 8: -2.13 -2.75 0.47; In 13: -3.40 0.91 1.05; O 114: -1.44 -1.04 -3.27; Ga 49: -0.31 2.86 2.43; O 116: -2.08 2.31 2.51", "about_this_form": ["This form came from a search for H on metal, which usually isn't the lowest at this charge: in r²SCAN a hydroxyl beside a metal–metal bond is often lower.", "The film doesn't go back once this defect is undone, so its changes include a lasting rearrangement."], "atoms": [{"line": "O 1s of atom 134", "is": "the most changed O within 4 Å", "neighbours_(and_how_many_O_each_metal_has)": "In at 2.10 Å (5 O), In at 2.12 Å (6 O), In at 2.13 Å (5 O), In at 2.56 Å (6 O)", "from_the_defect_Å": 2.59, "in_the_perfect_film": "Ga at 2.08 Å (5 O), In at 2.12 Å (6 O), In at 2.16 Å (5 O), In at 2.17 Å (5 O)", "moved_from_there_Å": 0.85, "initial-state_shift_in_r²SCAN_eV": -0.29, "of_which_the_change_from_the_perfect_film_eV": -0.38, "shift_with_the_hole_eV": {"r²SCAN": -0.39, "LAK": -0.41, "HSE06": -0.38}}, {"line": "Ga 2p of atom 57", "is": "the nearest metal to an H on metal", "neighbours": "O at 1.83, 1.89 and 1.90 Å; H at 1.53 Å; nearest metal Ga at 2.88 Å", "from_the_defect_Å": 1.53, "in_the_perfect_film": "O at 1.84, 1.89, 1.91, 1.98 and 2.08 Å; nearest metal Ga at 2.73 Å", "moved_from_there_Å": 0.26, "initial-state_shift_in_r²SCAN_eV": 0.1, "of_which_the_change_from_the_perfect_film_eV": 0.2, "shift_with_the_hole_eV": {"r²SCAN": 0.0, "LAK": 0.0, "HSE06": -0.04}}], "other_atoms_within_4_Å": {"columns": "the atom (and its neighbours), its distance from the defect in Å, its initial-state shift in r²SCAN, and the change in that from the perfect film, in eV", "rows": ["In 24 (5 O) 2.50 0.05 0.04", "O 151 (Ga3) 2.63 -0.10 0.38", "Ga 59 (4 O, was 5 O) 2.64 -0.01 0.15", "O 131 (In2Ga) 2.65 -0.13 0.18", "O 113 (InGa2) 2.70 0.13 0.00", "O 104 (InGa2) 2.71 0.12 0.28", "O 94 (InGa2) 2.72 -0.26 -0.02", "O 76 (InGa3, was InGa2) 2.85 0.52 0.09", "O 178 (In2Ga) 2.98 -0.03 0.35", "O 78 (In4) 3.00 0.00 0.15", "Ga 61 (4 O) 3.11 0.02 0.26", "In 15 (6 O) 3.40 0.24 0.10", "In 8 (5 O) 3.51 -0.04 -0.11", "In 13 (6 O) 3.67 0.17 0.11", "O 114 (In3) 3.72 -0.47 -0.19", "Ga 49 (5 O, was 4 O) 3.77 0.23 0.01", "O 116 (In2Ga2) 4.00 0.35 -0.06"]}, "initial-state_shifts_in_r²SCAN_of_the_cell's_108_O": {"mean_change_from_the_perfect_film_of_the_11_within_4_Å_eV": 0.07, "greatest_eV": {"here": 0.76, "at_the_same_sites_in_the_perfect_film": 0.8}, "number_over_+0.8_eV": {"here": 0, "at_the_same_sites_in_the_perfect_film": 0}}, "rough_addition_to_the_shifts_beside_the_defect_if_it_were_alone,_with_no_background_or_free_carriers,_as_a_point_charge_in_the_film's_calculated_static_permittivity_eV": -0.17, "mean_seconds_for_one_hole_on_16_vCPUs,_with_the_last_two_starting_from_r²SCAN's_orbitals": {"the start in PBEsol": 282, "r²SCAN": 416, "LAK": 568, "HSE06": 2794}, "run_times": ["r²SCAN ground state, with core levels and field gradients, in VASP, 2 runs (180 to 181 atoms): 545 to 1,002 s each on 16 vCPUs (AMD EPYC, Intel Xeon).", "single points with a core hole in r²SCAN, then LAK, then HSE06, in VASP, 2 runs (181 atoms): 3,389 to 4,733 s each on 16 vCPUs (AMD EPYC).", "LAK ground state, with core levels and field gradients, in VASP (181 atoms): 559 s on 16 vCPUs (AMD EPYC).", "HSE06 ground state, with core levels and field gradients, in VASP (181 atoms): 4,068 s on 16 vCPUs (AMD EPYC)."]}